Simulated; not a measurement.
{"formula": "KNa4CuO2Te", "space_group": "P4/mmm", "property": "refractive index and optical absorption", "method": {"name": "r²SCAN by independent particles, moved to HSE06's gap, without excitons, local fields, phonons or spin–orbit coupling", "program": "dft", "known_error": "In our tests on 54 crystals with direct gaps over 1.2 eV, it missed the refractive index measured below the gap by 3% on average, while Abbe numbers were about a quarter too high, and absorption near the edge was often only half the measured."}, "notes": ["If p, d or f levels of Te form a band edge, spin–orbit coupling mixes them, which can brighten a weak or forbidden transition, though not one that parity forbids.", "The onsets share the error of HSE06's gap. In our tests on 80 compounds of Cu or Ag, HSE06 missed the measured gap by 0.35 eV on average, and was usually too narrow.", "The remaining notes are on the crystal's structure and ground state.", "r²SCAN binds monovalent Cu in oxides too weakly against divalent Cu and the metal, by about 0.1 eV for each Cu atom in our test against measurement. So it makes Cu₂O unstable against CuO and Cu, though the real one is stable.", "r²SCAN puts Cu's and Ag's filled d levels too high, so such a compound's gap is typically 0.6 to 1.1 eV too narrow, and can close.", "With spin–orbit coupling a gap in r²SCAN is usually too narrow, so it needn't be nearer the real one than the gap without."], "caution": "Some of these results are doubtful; see the notes after them.", "values": {"refractive_index_at_long_wavelengths": 1.9, "electronic_permittivity": 3.6, "refractive_index_at_589_nm": 2.01, "refractive_index_at_589_nm_by_polarisation": {"across c": 1.98, "along c": 2.06}, "birefringence_at_long_wavelengths": 0.068, "birefringence_at_589_nm": 0.079, "abbe_number": null, "onset_of_direct_absorption_at_1_per_μm_eV": 2.64, "onset_above_band_gap_eV": 0.17, "onset_of_direct_absorption_at_10_per_μm_eV": 3.86, "direct_absorption_at_589_nm_per_μm": 0, "efficiency_of_an_ideal_solar_cell_0.5_μm_thick_by_direct_absorption_percent": 8.9}, "structure": {"cell": {"a": 4.772, "c": 8.792}, "sites": [["K", "1a", 0, 0, 0], ["Na", "4i", 0, 0.5, 0.2638], ["Cu", "1b", 0, 0, 0.5], ["O", "2g", 0, 0, 0.2977], ["Te", "1c", 0.5, 0.5, 0]], "relaxed_in": "r²SCAN", "starting_structure": "a calculated one from the Open Quantum Materials Database"}, "ground_state": {"method": "r²SCAN", "program": "dft", "energy_above_hull_meV_per_atom": 29, "magnetic_order": "none"}, "notes_on_the_results": {"notes": ["Every transition is moved up by 0.59 eV, which makes the least direct gap 2.56 eV, as in HSE06. The band gap in HSE06 is 2.47 eV, and without phonons nothing is absorbed between the two.", "The transition across r²SCAN's least direct gap, at Γ, is forbidden or nearly so: its Kane energy 2|p|²/m is under 0.01 eV. The first transition at that point whose mean Kane energy is 1 eV or more lies 1.42 eV higher.", "The polarisations' onsets lie close together: their spread, from where one reaches 1 per μm to where all do, is 0.01 eV.", "Up to 10 eV, the mean ε₂, smoothed by 0.1 eV, has peaks of 0.58 at 3.1 eV, 5.7 at 4.1 eV, 4.7 at 6.0 eV and 5.7 at 6.8 eV.", "The mean index rises by 0.1343 from 656 to 486 nm, for an Abbe number of 7.5, which doesn't count, since the crystal absorbs at or near those wavelengths.", "Sunlight (AM1.5G) offers 6.6 mA/cm² above the band gap of 2.47 eV, of which a film 500 nm thick on a mirror, with no reflection at its front, absorbs 4.5 by direct transitions. With only the radiative loss of a perfect absorber with that gap, a film's efficiency would be 8.9%.", "Spin–orbit coupling, which is left out, narrows the least direct gap by 0.26 eV, and may move the onsets by as much."]}, "run_times": {"this_property": ["HSE06 single point with band energies (9 atoms, 75 k-points, bands at 8 k-points): 8 s on 16 vCPUs (AMD EPYC).", "r²SCAN single point with independent-particle optics (9 atoms, 100 k-points, 50-point k-mesh for the optics, 84 bands, k·p interpolation between the k-points): 44 s on 4 vCPUs (Intel Xeon).", "r²SCAN single point with independent-particle optics (9 atoms, 100 k-points, 1 k-point for the optics, 16 empty bands): 10 s on 4 vCPUs (Intel Xeon).", "Together these used 5.7 vCPU-minutes."]}}